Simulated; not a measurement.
{"formula": "C14H8N2O6U", "space_group": "P-1", "property": "surface energy and band edges", "of": {"face": "(1 0 1)", "termination": "half a plane of O2H2, with 2 H at 0.53 Å beneath it as cut"}, "method": {"name": "r²SCAN+rVV10 on a slab, with HSE06 for the band edges that are marked so", "program": "dft", "known_error": "In our tests on ten faces, ionisation energies were on average 0.4 eV off in HSE06 and 0.8 in r²SCAN, and up to 1.1 and 1.7 too low (MgO), and seven faces' affinities 0.3 and 0.4 eV off on average, and up to 0.9 and 1.2; the surface energy is untested."}, "notes": ["The band edges are the crystal's own, and leave out the face's states in the gap.", "Layers, chains or molecules can stay where the learned potential left them, with forces under the limit, so the outer atoms' moves are unsure.", "The cut leaves half of one plane on each side, and a face that ends in a whole plane can have very different values.", "The cut breaks 2.6 U–O (2.29 Å) bonds per nm², for the two new faces together.", "The slab is bare and stoichiometric. A learned potential (PET-OMat) chose its cut and starting positions, from which r²SCAN+rVV10 relaxed it, with its middle held. A reconstruction may have been missed.", "The remaining notes are on the crystal's structure and ground state.", "The gap in r²SCAN+rVV10 is typically 20 to 30% too narrow, by our tests.", "With spin–orbit coupling a gap in r²SCAN+rVV10 is usually too narrow, so it needn't be nearer the real one than the gap without."], "caution": "Some of these results are doubtful; see the notes after them.", "structure": {"cell": {"a": 5.005, "b": 5.54, "c": 12.933, "alpha": 96.21, "beta": 92.63, "gamma": 109.87}, "sites": [["N", "2i", 0.4147, 0.061, 0.4974], ["H", "2i", 0.1331, 0.3634, 0.5091], ["H", "2i", 0.1017, 0.658, 0.667], ["H", "2i", 0.3228, 0.9122, 0.3089], ["H", "2i", 0.3534, 0.623, 0.153], ["U", "1a", 0, 0, 0], ["C", "2i", 0.2265, 0.5328, 0.671], ["C", "2i", 0.2431, 0.3708, 0.5842], ["C", "2i", 0.3618, 0.7075, 0.8594], ["C", "2i", 0.3751, 0.5363, 0.7655], ["C", "2i", 0.408, 0.2128, 0.5911], ["C", "2i", 0.4469, 0.7867, 0.3135], ["C", "2i", 0.4635, 0.6247, 0.2271], ["O", "2i", 0.0208, 0.764, 0.0796], ["O", "2i", 0.1716, 0.8099, 0.8603], ["O", "2i", 0.4555, 0.2528, 0.0632]], "relaxed_in": "r²SCAN+rVV10", "starting_structure": "a measured one from the Crystallography Open Database", "slab": {"atoms": 155, "thickness_A": 21.4, "surface_cell": {"a": 5.54, "b": 14.08, "gamma": 88.8}}}, "values": {"surface_energy_J_per_m2": 0.33, "ionisation_energy_eV": 5.63, "electron_affinity_eV": 4.25, "ionisation_energy_hse06_eV": 6.34, "electron_affinity_hse06_eV": 3.67, "gap_at_face_eV": 1.22, "empty_surface_states_below_conduction_bottom_eV": 0.15, "tensile_surface_stress_averaged_over_directions_N_per_m": 1.2, "outer_atoms_move_out_from_slab_middle_A": {"O": -0.6, "H": 0.11}}, "ground_state": {"method": "r²SCAN+rVV10", "program": "dft", "energy_above_hull_meV_per_atom": 260, "magnetic_order": "none"}, "notes_on_the_results": {"notes": ["Relaxing moves O atoms by up to 1.2 Å, so the values are of a face that has rearranged, and may no longer end as it was cut.", "The band edges in HSE06 rest on its gap for the crystal, of 2.67 eV. Spin–orbit coupling, which is left out, may narrow this gap, as it does those of UO₃'s forms by 0.4 to 1.0 eV (Wei et al., 2025). Without it, HSE06's gaps for four of those are 0.3 to 1.3 eV wider than the measured ones.", "The values leave out spin–orbit coupling, which takes the crystal's gap from 1.37 to 1.25 eV, and can move both band edges.", "The remaining notes are on the crystal's structure and ground state.", "Its volume ends 6% smaller than in the measured structure from which it began. The calculation leaves out thermal and zero-point expansion."]}, "run_times": {"this_property": ["The learned potential PET-OMat, first guess at the structure, which DFT may not use (31 atoms): 29 s on 4 vCPUs (AMD EPYC).", "The learned potential PET-OMat, screening and relaxations of candidate slabs, 2 runs (at most 128 atoms): 6.2 min (1 face) and 23 min (16 faces) on 16 vCPUs (AMD EPYC).", "r²SCAN+rVV10 relaxation in a fixed cell, 4 runs (cell with vacuum): from 96 s (93 atoms, 6 k-points, 14 steps) to 3.1 min (155 atoms, 8 k-points, 7 steps) on 16 vCPUs (Intel Xeon), summing to 8.2 min.", "r²SCAN+rVV10 single point, 8 runs: from 9 s (31 atoms, 48 k-points) to 1.7 min (155 atoms, 8 k-points, cell with vacuum) on 16 vCPUs (Intel Xeon), summing to 5.5 min.", "r²SCAN+rVV10 single point with band energies, 4 runs: from 7 s (31 atoms, 24 k-points, bands at 1 k-point) to 2.8 min (155 atoms, 8 k-points, bands at 22 k-points, cell with vacuum) on 16 vCPUs (Intel Xeon), summing to 5.5 min.", "HSE06 single point with band energies (31 atoms, 50 k-points, bands at 5 k-points): 3.8 min on 32 vCPUs (AMD EPYC).", "HSE06 single point, 2 runs (93 atoms, 3 k-points, cell with vacuum): 33 to 55 min each on 16 vCPUs (Intel Xeon).", "Together these used 38 vCPU-hours.", "These runs were for 2 cuts of its faces together."]}}